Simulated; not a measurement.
{"formula": "La3Zn2Ge2", "space_group": "Immm", "property": "phonon-limited electrical resistivity", "method": {"name": "An attempt at harmonic phonons and their coupling to each spin's electrons by linear response in PBEsol, without spin–orbit coupling", "program": "dft", "known_error": "It leaves out magnons and disorder of the spins, and in our tests it gave 0.24 to 0.79 times the measured resistivities of seven magnets that are ordered at 300 K, and Fe's current a polarisation of 21%, against 77% measured in a film (arXiv:2412.20531)."}, "notes": ["It's in PBEsol since we don't run r²SCAN's linear response on magnets."], "caution": "The crystal's structure or ground state is in some doubt; see the notes after the results.", "values": {"resistivity_300K_microohm_cm": null}, "structure": {"cell": {"a": 4.229, "b": 4.463, "c": 18.922}, "sites": [["La", "2a", 0, 0, 0], ["La", "4j", 0.5, 0, 0.1861], ["Zn", "4i", 0, 0, 0.4357], ["Ge", "4j", 0.5, 0, 0.3601]], "relaxed_in": "r²SCAN", "starting_structure": "a calculated one from the Alexandria database"}, "ground_state": {"method": "r²SCAN", "program": "dft", "energy_above_hull_meV_per_atom": 8, "magnetic_order": "antiferromagnetic"}, "notes_on_the_results": {"notes": ["No value is given. PBEsol loses its moments, so the response would be of another state than the ground state's. Either state may be the real one.", "The remaining notes are on the crystal's structure and ground state.", "Only some starts reach its moments, and DFT often gives such a metal moments that the real one lacks, so this one's may not be real."]}, "run_times": {"this_property": ["PBEsol single point, 2 runs (14 atoms): 19 s (30 k-points, spin-polarised) and 50 s (252 k-points) on 4 vCPUs (Intel Xeon).", "PBEsol single point (14 atoms, 252 k-points, spin-polarised): 31 s on 16 vCPUs (Intel Xeon).", "PBEsol relaxation (14 atoms, 100 k-points, 5 steps): 20 s on 16 vCPUs (Intel Xeon).", "Together these used 18 vCPU-minutes."]}}